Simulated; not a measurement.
{"formula": "LiAgPb2F6", "space_group": "R-3", "property": "electric field gradients and quadrupole couplings", "method": {"name": "r²SCAN", "program": "dft", "known_error": "In our tests on 74 crystals, 83 quadrupole couplings of various elements lay typically 10% from the measured ones, and within 25% four times in five, though small ones can be far off."}, "notes": ["The gradients are for atoms at rest. Vzz is the tensor's principal value of largest size. A coupling is the size of eQVzz/h, for the isotope's tabulated quadrupole moment Q (Stone, IAEA, INDC(NDS)-0833, 2021).", "Spin–orbit coupling is left out, which can move the gradients at and beside Pb. In our tests it moved some heavy elements' by next to nothing, and Bi's in Bi₂Se₃ by over half.", "We haven't compared a gradient at Pb with measurement, so the known error doesn't cover it.", "The remaining notes are on the crystal's structure and ground state.", "r²SCAN puts Cu's and Ag's filled d levels too high, so such a compound's gap is typically 1 to 2 eV too narrow, and can close.", "With spin–orbit coupling a gap in r²SCAN is usually too narrow, so it needn't be nearer the real one than the gap without."], "structure": {"cell": {"a": 6.245, "c": 13.021}, "sites": [["Li", "3a", 0, 0, 0], ["Ag", "3b", 0, 0, 0.5], ["Pb", "6c", 0, 0, 0.2324], ["F", "18f", 0.0329, 0.2672, 0.0961]], "relaxed_in": "r²SCAN", "starting_structure": "a calculated one from the Alexandria database"}, "values": {"sites": {"Li": {"Vzz_1e21_V_per_m2": 0.066, "asymmetry": 0.0, "Vzz_axis": "along c", "isotope": "7Li", "quadrupole_coupling_size_MHz": 0.064, "highest_NQR_line_MHz": 0.032}, "Ag": {"Vzz_1e21_V_per_m2": 11.3, "asymmetry": 0.0}, "Pb": {"Vzz_1e21_V_per_m2": -16.5, "asymmetry": 0.0}, "F": {"Vzz_1e21_V_per_m2": 2.99, "asymmetry": 0.5}}}, "ground_state": {"method": "r²SCAN", "program": "dft", "energy_above_hull_meV_per_atom": 30, "magnetic_order": "none"}, "notes_on_the_results": {"notes": ["The remaining notes are on the crystal's structure and ground state.", "The crystal's relaxation began in space group P-1 with 10 atoms in the primitive cell, and ended within 0.03 Å of the higher symmetry of space group R-3."]}, "run_times": {"this_property": ["r²SCAN single point with electric field gradients (10 atoms, 7×7×7 k-mesh): 19 s on 4 vCPUs (Intel Xeon)."]}}